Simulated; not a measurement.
{"formula": "TiFePd4", "space_group": "Cmmm", "property": "plasma frequency and Fermi velocity", "method": {"name": "r²SCAN", "program": "The DFT code and BoltzTraP2 26.3.1", "known_error": "In our tests on 28 metals, its plasma frequencies missed the measured ones by 13% in the median and were mostly too high, most of all in the magnets Fe and FeSn, at 1.7 and 2.6 times the measured."}, "notes": ["BoltzTraP2 interpolated the bands from 2508 irreducible k-points. The sums over the Fermi surface are at 300 K, without spin–orbit coupling. The plasma frequency is Drude's, unscreened. All electrons are taken to have one mean free path λ, which isn't calculated. Correlations that make electrons heavier are left out.", "These are the figures of the magnetic order that is given, and can change much with that order.", "The remaining notes are on the crystal's structure and ground state.", "r²SCAN puts the magnetic metals Cr, Fe and Co too low in energy beside many of their compounds, so one that has been made can seem unstable, most of all where that element is among its competing phases.", "r²SCAN can give a metal moments that are too large, or that the real one lacks, and can choose the wrong order."], "values": {"plasma_frequency_eV": 4.81, "rms_fermi_velocity_1e5_m_per_s": 4.83, "resistivity_times_mean_free_path_1e-16_ohm_m2": 11.2, "lowest_plasma_frequency_eV": 3.56, "highest_plasma_frequency_eV": 5.41, "resistivity_times_mean_free_path_along_best_axis_1e-16_ohm_m2": 8.76, "resistivity_times_mean_free_path_along_worst_axis_1e-16_ohm_m2": 19.9, "spin_polarisation_of_current_percent": -12}, "structure": {"cell": {"a": 3.899, "b": 11.39, "c": 3.935}, "sites": [["Ti", "2a", 0, 0, 0], ["Fe", "2c", 0.5, 0, 0.5], ["Pd", "4i", 0, 0.3429, 0], ["Pd", "4j", 0, 0.1598, 0.5]], "relaxed_in": "r²SCAN", "starting_structure": "a calculated one from the Alexandria database"}, "ground_state": {"method": "r²SCAN", "program": "dft", "energy_above_hull_meV_per_atom": 73, "magnetic_order": "ferromagnetic"}, "notes_on_the_results": {"notes": ["The plasma frequency is 5.41 eV along c, 5.25 along a and 3.56 along b, with a root mean square of 4.81.", "The resistivity times λ is 8.76 × 10⁻¹⁶ Ω m² along c, 9.62 along a and 19.9 along b, with a harmonic mean of 11.2.", "The mean plasma frequency is 3.20 eV for the majority spin and 3.60 eV for the minority spin, which add in squares. In these sums the two spins have 0.17 and 0.39 states per eV and atom, with root-mean-square velocities of 5.85 and 4.31 × 10⁵ m/s. With one relaxation time, the current's spin polarisation is 12%, in favour of the minority spin."]}, "run_times": {"this_property": ["r²SCAN single point with band energies, 11 runs (6 atoms, 972 k-points, spin-polarised): from 12 s (bands at 149 k-points) to 25 s (bands at 320 k-points) on 16 vCPUs, summing to 3.2 min.", "BoltzTraP2, band interpolation and Boltzmann transport, 4 runs (6 atoms, 11 bands): from 9 s (149 irreducible k-points) to 41 s (2,508 irreducible k-points) on 4 vCPUs (Intel Xeon), summing to 73 s.", "Together these used 57 vCPU-minutes."]}}